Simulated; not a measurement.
{"formula": "YAg5S4", "space_group": "Immm", "property": "spin–orbit splittings at the band edges", "method": {"name": "r²SCAN with spin–orbit coupling", "program": "dft", "known_error": "In our tests on 11 semiconductors with no atom heavier than tellurium, r²SCAN's split-off energies were typically 5% under the measured ones (in Carrier and Wei, arXiv:cond-mat/0403409), while its gaps are usually too narrow, and its spin splittings have had only one test against measurement (Sakano et al., arXiv:1205.3005)."}, "notes": ["The bands, and so the gap, were made self-consistent with spin–orbit coupling, with no atom moved.", "The crystal has an inversion, which with time reversal keeps every level twofold, so no band's spins are split.", "Coordinates of k are in the reciprocal axes of the conventional cell.", "The remaining notes are on the crystal's structure and ground state.", "r²SCAN puts Cu's and Ag's filled d levels too high, so such a compound's gap is typically 0.6 to 1.1 eV too narrow, and can close."], "structure": {"cell": {"a": 4.021, "b": 7.359, "c": 14.221}, "sites": [["Ag", "2a", 0, 0, 0], ["Ag", "8l", 0, 0.2612, 0.3214], ["Y", "2d", 0.5, 0, 0.5], ["S", "4h", 0, 0.2583, 0.5], ["S", "4j", 0.5, 0, 0.3062]], "relaxed_in": "r²SCAN", "starting_structure": "a calculated one from the Alexandria database"}, "values": {"r²SCAN_gap_without_the_coupling_eV": 0.57, "r²SCAN_gap_with_the_coupling_eV": 0.56, "valence_top_at": "zone-boundary point k = (0, 0, 1)", "conduction_bottom_at": "Γ", "valence_spin_splitting_meV": 0, "valence_spin_splitting_coefficient_α_eV_Å": 0, "conduction_spin_splitting_meV": 0, "conduction_spin_splitting_coefficient_α_eV_Å": 0}, "ground_state": {"method": "r²SCAN", "program": "dft", "energy_above_hull_meV_per_atom": 63, "magnetic_order": "none"}, "notes_on_the_results": {"notes": ["Without the coupling, neither edge is a threefold level that lies clear of the other bands, so no split-off energy is given."]}, "run_times": {"this_property": ["r²SCAN+SOC single point with band energies (10 atoms, 64 k-points, with a search for the band edges over many further k-points): 13 s on 16 vCPUs (AMD EPYC)."]}}